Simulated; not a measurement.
{"formula": "C13H10BrNO", "space_group": "P2_1", "property": "spin–orbit splittings at the band edges", "method": {"name": "r²SCAN with spin–orbit coupling", "program": "dft", "known_error": "In our tests on 11 semiconductors with no atom heavier than tellurium, r²SCAN's split-off energies were typically 5% under the measured ones (in Carrier and Wei, arXiv:cond-mat/0403409), while its gaps are usually too narrow, and its spin splittings have had only one test against measurement (Sakano et al., arXiv:1205.3005)."}, "notes": ["The bands, and so the gap, were made self-consistent with spin–orbit coupling, with no atom moved.", "Coordinates of k are in the reciprocal axes of the conventional cell.", "The remaining notes are on the crystal's structure and ground state.", "In a crystal of molecules, the gap in r²SCAN+rVV10 was typically 35 to 45% narrower than by G₀W₀ in our tests."], "values": {"r²SCAN_gap_without_the_coupling_eV": 2.38, "r²SCAN_gap_with_the_coupling_eV": 2.38, "valence_top_at": "Γ", "conduction_bottom_at": "zone-boundary point k = (0.5, 0, 0)", "valence_spin_splitting_meV": 0, "valence_spin_splitting_coefficient_α_eV_Å": "under 0.05", "conduction_spin_splitting_meV": 0, "conduction_spin_splitting_coefficient_α_eV_Å": "under 0.05"}, "structure": {"cell": {"a": 3.829, "b": 10.492, "c": 13.041, "beta": 96.42}, "sites": [["C", "2a", 0.0241, 0, 0.1982], ["C", "2a", 0.0331, 0.5921, 0.7279], ["C", "2a", 0.1002, 0.0732, 0.374], ["C", "2a", 0.1311, 0.4388, 0.9743], ["C", "2a", 0.2207, 0.8912, 0.229], ["C", "2a", 0.2926, 0.9656, 0.4059], ["C", "2a", 0.2974, 0.462, 0.0767], ["C", "2a", 0.2888, 0.3675, 0.1525], ["C", "2a", 0.35, 0.8748, 0.3316], ["C", "2a", 0.3641, 0.0964, 0.7968], ["C", "2a", 0.3797, 0.0016, 0.7236], ["C", "2a", 0.4435, 0.3871, 0.252], ["C", "2a", 0.4715, 0.5786, 0.1033], ["H", "2a", 0.0115, 0.345, 0.9607], ["H", "2a", 0.1883, 0.6755, 0.7513], ["H", "2a", 0.1549, 0.2786, 0.1308], ["H", "2a", 0.2776, 0.82, 0.1731], ["H", "2a", 0.2213, 0.1842, 0.7783], ["H", "2a", 0.2477, 0.0167, 0.6466], ["H", "2a", 0.4003, 0.9529, 0.4856], ["H", "2a", 0.4293, 0.315, 0.3108], ["H", "2a", 0.3535, 0.638, 0.9671], ["H", "2a", 0.5021, 0.7905, 0.3549], ["O", "2a", 0.4825, 0.672, 0.0336], ["N", "2a", 0.1295, 0.5242, 0.9025], ["Br", "2a", 0.0037, 0.198, 0.4732]], "relaxed_in": "r²SCAN+rVV10", "starting_structure": "a measured one from the Crystallography Open Database"}, "ground_state": {"method": "r²SCAN+rVV10", "program": "dft", "energy_above_hull_meV_per_atom": 253, "magnetic_order": "none"}, "notes_on_the_results": {"notes": ["Without the coupling, neither edge is a threefold level that lies clear of the other bands, so no split-off energy is given.", "Spins at the valence edge: the band's two branches lie within 1 meV of each other. Near Γ they have no splitting that is linear in k, or one with a coefficient under 0.05 eV Å.", "Spins at the conduction edge: the band's two branches lie within 1 meV of each other. Near the zone-boundary point k = (0.5, 0, 0) they have no splitting that is linear in k, or one with a coefficient under 0.05 eV Å."]}, "run_times": {"this_property": ["r²SCAN single point, 2 runs (52 atoms): 9 s (24 k-points) and 41 s (90 k-points) on 16 vCPUs (Intel Xeon).", "r²SCAN single point with band energies, 2 runs (52 atoms, 24 k-points): 28 s (bands at 25 k-points) and 37 s (bands at 63 k-points) on 16 vCPUs (Intel Xeon).", "r²SCAN+SOC single point with band energies (52 atoms, 24 k-points, with a search for the band edges over many further k-points): 3.5 min on 16 vCPUs (Intel Xeon).", "Together these used 86 vCPU-minutes."]}}